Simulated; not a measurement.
{"series": "Ge on In in InSb", "what_changes": "the dopant's concentration, and with it the shape of its ordered array", "about": "These values are gathered from the members' own records, and the series may have further members that aren't given here. A pair of members is compared in the methods that have both. The methods disagree on it if two put it in opposite orders, each by more than any stated margin, and it's otherwise too close to tell if one is within that margin. Signs are counted likewise. A percentage is null where the mean size is within the margin. Agreement between methods doesn't show that they're right.", "quantities": [{"quantity": "free electrons for each dopant, with holes negative", "methods_and_checks": ["Plane-wave PAW calculations in VASP 6.6.1 (our patched build) of ordered supercells with the undoped lattice, on r²SCAN's structures (with rVV10 in a layered host), with no spin–orbit coupling. Our own script unfolds their bands onto the host's."], "members": [{"member": "1.56% of the In sites (2.3×10²⁰ cm⁻³)", "note": "In r²SCAN, TASK and LAK its carriers are neither clearly free nor clearly bound. In r²SCAN, TASK and LAK a band edge isn't well defined."}, {"member": "3.12% of the In sites (4.5×10²⁰ cm⁻³)", "note": "In r²SCAN the gap is inverted.", "HSE06": 1.0, "r²SCAN": 1.0, "TASK": 1.0, "LAK": 1.0}, {"member": "6.25% of the In sites (9.0×10²⁰ cm⁻³)", "note": "In HSE06 and LAK its carriers are neither clearly free nor clearly bound. In HSE06 and LAK a band edge isn't well defined. In r²SCAN the gap is inverted.", "r²SCAN": 1.0, "TASK": 1.0}], "agreement": {"margin": 0.15, "all methods": {"on_each_member's_sign": {"agree": 2, "disagree": 0}, "on_each_pair's_order": {"agree": 0, "disagree": 0, "too_close_to_tell": 1}}, "TASK against r²SCAN": {"on_each_member's_sign": {"agree": 2, "disagree": 0}, "on_each_pair's_order": {"agree": 0, "disagree": 0, "too_close_to_tell": 1}, "mean_difference": 0.0, "mean_absolute_difference_as_percent_of_the_mean_size": 0.0, "mean_absolute_difference_in_changes_between_members_as_percent_of_their_mean_size": null}}}, {"quantity": "the change in the gap between the host's band edges, at the undoped lattice, in eV", "methods_and_checks": ["Plane-wave PAW calculations in VASP 6.6.1 (our patched build) of ordered supercells with the undoped lattice, on r²SCAN's structures (with rVV10 in a layered host), with no spin–orbit coupling. Our own script unfolds their bands onto the host's. None of these functionals has the carriers' dynamical screening, which narrows a real doped crystal's gap, and only the hybrid has part of their exchange. The gap's narrowing by carriers missed our check: for Si in β-Ga₂O₃ and Zn in GaAs, HSE06 gave only about 12% of that inferred from measurements, and the meta-GGAs about 5%. For 11 isovalent dopants in tetrahedral hosts and In₂O₃, HSE06's change of gap, with the lattice free, always had the measured sign, and a median error of 0.02 eV, or 18% (15 to 34% in the meta-GGAs). It missed our check on the differences between one host's dopants. The array's shape matters. For 147 dopants in two shapes of cell, scaled to one concentration, r²SCAN's change of gap differed by a median of 0.012 eV (28% of it), and for one in ten by over 0.04 eV, or more than its own size. The edges are the host's own, at Γ and at Γ, and each is the mean of any states that the dopant splits, at one k-point of the cell. Its own states, a split-off one or another valley may lie further into the gap."], "members": [{"member": "1.56% of the In sites (2.3×10²⁰ cm⁻³)", "note": "In r²SCAN, TASK and LAK its carriers are neither clearly free nor clearly bound. In r²SCAN, TASK and LAK a band edge isn't well defined."}, {"member": "3.12% of the In sites (4.5×10²⁰ cm⁻³)", "note": "In r²SCAN the gap is inverted.", "HSE06": -0.22, "r²SCAN": -0.196, "TASK": -0.224, "LAK": -0.221}, {"member": "6.25% of the In sites (9.0×10²⁰ cm⁻³)", "note": "In HSE06 and LAK its carriers are neither clearly free nor clearly bound. In HSE06 and LAK a band edge isn't well defined. In r²SCAN the gap is inverted.", "r²SCAN": -0.263, "TASK": -0.313}], "agreement": {"margin": 0.01, "all methods": {"on_each_member's_sign": {"agree": 2, "disagree": 0}, "on_each_pair's_order": {"agree": 1, "disagree": 0}}, "TASK against r²SCAN": {"on_each_member's_sign": {"agree": 2, "disagree": 0}, "on_each_pair's_order": {"agree": 1, "disagree": 0}, "mean_difference": -0.039, "mean_absolute_difference_as_percent_of_the_mean_size": 17.0, "mean_absolute_difference_in_changes_between_members_as_percent_of_their_mean_size": 32.8}}}]}